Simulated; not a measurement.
{"formula": "Ba4YCuW2O12", "space_group": "P4/mmm", "property": "relaxed structure and formation energy", "method": {"name": "r²SCAN", "program": "dft", "known_error": "On oxides and halides in our tests, it missed measured formation enthalpies by 0.07 eV per atom and volumes by 1% on average. Its competing phases and elements may have used any of our builds. Put on one zero, their energies agreed within 0.13 meV per atom in nine of ten, but about one magnetic run in fifty ended in another state."}, "notes": ["The values with spin–orbit coupling rest on a further run, with no atom moved. All the others leave it out.", "The hull is built from a list of measured and predicted phases of these elements, in the same method. Most of those were relaxed by a learned potential and then loosely by DFT, which in a few left the potential's cell as it was.", "In our tests the cohesive energies of 22 transition metals missed by 0.4 eV per atom on average, and a compound carries its elements' errors in proportion.", "A label such as W1 counts that element's sites, in the structure's order.", "Our list of phases has no other structure of this formula, so none was compared.", "The relaxed crystal is itself among the listed phases, one from the Materials Project.", "r²SCAN binds monovalent Cu in oxides too weakly against divalent Cu and the metal, by about 0.1 eV for each Cu atom in our test against measurement. So it makes Cu₂O unstable against CuO and Cu, though the real one is stable.", "r²SCAN puts Cu's and Ag's filled d levels too high, so such a compound's gap is typically 0.8 to 1.5 eV too narrow, and can close."], "caution": "Some of these results are doubtful; see the notes after them.", "values": {"formation_energy_eV_per_atom": -2.86, "energy_above_hull_meV_per_atom": 39, "cohesive_energy_eV_per_atom": 6.17, "band_gap_eV": 0.14, "density_g_per_cm3": 7.25, "volume_Å3_per_atom": 14.44, "magnetic_order": "none", "formation_energy_with_spin_orbit_eV_per_atom": -2.855, "band_gap_with_spin_orbit_eV": 0.11, "dimensions_of_bonding": 3, "is_polar": false, "nearest_neighbours_Å": {"W–O": 1.9, "Y–O": 2.22, "Cu–O": 2.24, "Ba–O": 2.86}, "neighbours": {"Ba": "12 O at 2.86 to 3.05 Å [BaO₁₂ cuboctahedron]", "Y": "6 O (4 at 2.22 and 2 at 2.23 Å) [YO₆ octahedron]", "Cu": "6 O (4 at 2.24 and 2 at 2.28 Å) [CuO₆ octahedron]", "W1 and W2": "6 O at 1.90 to 1.96 Å [WO₆ octahedron]", "O1 and O3": "1 W at 1.94 to 1.96 Å, 1 Y at 2.22 to 2.23 Å and 4 Ba at 2.94 to 3.05 Å", "O2 and O4": "1 W at 1.90 to 1.91 Å, 1 Cu at 2.24 to 2.28 Å (W–O–Cu 180°) and 4 Ba at 2.86 to 2.96 Å"}, "shortest_distances_of_other_pairs_Å": {"Ba–Cu": 3.53, "Ba–W": 3.53, "Ba–Y": 3.69, "Ba–Ba": 3.92}, "lowest_mixture_of_other_formulas": [{"formula": "Ba6Y2W3O18", "space_group": "R-3m", "share_of_atoms": 0.725, "formation_energy_eV_per_atom": -3.132, "structure_is_by_analogy": true}, {"formula": "Ba2WO5", "space_group": "Pnma", "share_of_atoms": 0.2, "formation_energy_eV_per_atom": -2.951, "structure_is_from": "the Materials Project"}, {"formula": "CuO", "space_group": "C2/c", "share_of_atoms": 0.05, "formation_energy_eV_per_atom": -0.771, "structure_is_from": "the Materials Project"}, {"formula": "Cu", "share_of_atoms": 0.025}], "energy_above_that_mixture_meV_per_atom": 39}, "structure": {"cell": {"a": 5.876, "c": 8.365}, "sites": [["Ba", "4i", 0, 0.5, 0.2659], ["Y", "1a", 0, 0, 0], ["Cu", "1d", 0.5, 0.5, 0.5], ["W", "1b", 0, 0, 0.5], ["W", "1c", 0.5, 0.5, 0], ["O", "2g", 0, 0, 0.2661], ["O", "2h", 0.5, 0.5, 0.2272], ["O", "4j", 0.2666, 0.2666, 0], ["O", "4k", 0.2304, 0.2304, 0.5]], "relaxed_in": "r²SCAN", "before_relaxation": {"source": "a calculated one from the Materials Project", "space_group": "P4/mmm", "cell": {"a": 5.966, "c": 8.489}, "sites": [["Ba", "4i", 0, 0.5, 0.2661], ["Y", "1a", 0, 0, 0], ["Cu", "1d", 0.5, 0.5, 0.5], ["W", "1b", 0, 0, 0.5], ["W", "1c", 0.5, 0.5, 0], ["O", "2g", 0, 0, 0.2649], ["O", "2h", 0.5, 0.5, 0.2281], ["O", "4j", 0.2657, 0.2657, 0], ["O", "4k", 0.2308, 0.2308, 0.5]]}}, "notes_on_the_results": {"notes": ["A learned potential took the relaxation's first steps, and DFT finished it. Its relaxation looked for no distortion of lower symmetry, except any that an order of spins or orbitals brings. A separate calculation of its harmonic phonons, in the same method, gave an imaginary mode. That may mean that the crystal would distort at 0 K. These values are for the structure as given.", "Through its 12 O, Ba shares faces with 6 Ba, 2 Y, 2 Cu and 4 W, and corners with 12 Ba. Through its 6 O, Y shares faces with 8 Ba, and corners with 6 W. Through its 6 O, Cu shares faces with 8 Ba, and corners with 6 W. Through its 6 O, W1 shares faces with 8 Ba, and corners with 2 Y and 4 Cu. Through its 6 O, W2 shares faces with 8 Ba, and corners with 4 Y and 2 Cu.", "The formation energy is relative to bcc Ba, hcp Y (ferromagnetic in r²SCAN, unlike the real metal; the moments lower that metal by about 40 meV per Y atom), fcc Cu, bcc W and O₂ molecules.", "No moments survive from a start with parallel spins.", "Whether the band gap is direct is left open, since the calculated cell is nearly 2 copies of a smaller one, whose bands it folds together."]}, "run_times": {"relaxation_and_ground_state": ["The learned potential PET-MAD, first guess at the structure, which DFT may not use (20 atoms): 19 s on 4 vCPUs (AMD EPYC).", "r²SCAN single point, 5 runs (20 atoms): from 11 s (36 k-points, light settings) to 52 s (256 k-points) on 4 vCPUs (Intel Xeon), summing to 2.0 min.", "r²SCAN single point (20 atoms, 150 k-points): 3 s on one H100 GPU.", "r²SCAN relaxation (20 atoms, 64 k-points, 5 steps): 9 s on 16 vCPUs (Intel Xeon).", "r²SCAN single point with band energies (20 atoms, 72 k-points, bands at 67 k-points): 11 s on 16 vCPUs (AMD EPYC).", "r²SCAN single point with band energies, 2 runs (20 atoms, 72 k-points): 21 s (bands at 20 k-points) and 29 s (bands at 10 k-points) on 4 vCPUs (Intel Xeon).", "r²SCAN+SOC single point with band energies (20 atoms, 36 k-points, bands at 11 k-points): 59 s on 4 vCPUs (Intel Xeon Platinum 8375C).", "Together these used 22 vCPU-minutes and 3 s of an H100."]}}